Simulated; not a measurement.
{"formula": "K3AgMn2Br9", "space_group": "P-3m1", "property": "electric field gradients and quadrupole couplings", "method": {"name": "r²SCAN+U+rVV10 (U = 1.7 eV on Mn)", "program": "dft", "known_error": "In our tests on 74 crystals, none a known magnet or with a U, 83 quadrupole couplings lay typically 10% from the measured ones, but small ones can be far off, and in four salts with nearly degenerate d orbitals Fe's Mössbauer splittings were mostly 1.6 to 3 times too large."}, "notes": ["The gradients are for atoms at rest. Vzz is the tensor's principal value of largest size. A coupling is the size of eQVzz/h, for the isotope's tabulated quadrupole moment Q (Stone, IAEA, INDC(NDS)-0833, 2021). A site's number counts its element's sites in the structure's order.", "The gradients are those of the magnetic state, whose order, uneven filling of the orbitals or slight distortion can give a site a gradient or an asymmetry that the structure's symmetry forbids. Where it makes a site's atoms differ, the largest is given. An NQR line leaves out the hyperfine field of that order, which would split it.", "The remaining notes are on the crystal's structure and ground state.", "r²SCAN+U+rVV10 can choose the wrong magnetic order, or give one to a crystal that really has none."], "caution": "The crystal's structure or ground state is in some doubt; see the notes after the results.", "values": {"sites": {"K1": {"Vzz_1e21_V_per_m2": -0.12, "asymmetry": 0.0, "isotope": "39K", "quadrupole_coupling_size_MHz": 0.174, "highest_NQR_line_MHz": 0.087}, "K2": {"Vzz_1e21_V_per_m2": 0.06, "asymmetry": 0.0, "isotope": "39K", "quadrupole_coupling_size_MHz": 0.09, "highest_NQR_line_MHz": 0.045}, "Ag": {"Vzz_1e21_V_per_m2": -0.09, "asymmetry": 0.0}, "Mn": {"Vzz_1e21_V_per_m2": 0.08, "asymmetry": 0.0, "isotope": "55Mn", "quadrupole_coupling_size_MHz": 0.671, "highest_NQR_line_MHz": 0.201}, "Br1": {"Vzz_1e21_V_per_m2": 26.6, "asymmetry": 0.02, "Vzz_axis": "towards a neighbouring Mn", "isotope": "79Br", "quadrupole_coupling_size_MHz": 198, "highest_NQR_line_MHz": 99.2}, "Br2": {"Vzz_1e21_V_per_m2": 29.3, "asymmetry": 0.01, "Vzz_axis": "along its bonds to Ag and Mn", "isotope": "79Br", "quadrupole_coupling_size_MHz": 219, "highest_NQR_line_MHz": 109}}}, "structure": {"cell": {"a": 7.483, "c": 9.182}, "sites": [["K", "1a", 0, 0, 0], ["K", "2d", "1/3", "2/3", 0.3426], ["Ag", "1b", 0, 0, 0.5], ["Mn", "2d", "1/3", "2/3", 0.8327], ["Br", "3e", 0.5, 0, 0], ["Br", "6i", 0.1697, 0.8303, 0.6725]], "relaxed_in": "r²SCAN+U+rVV10 (U = 1.7 eV on Mn)", "starting_structure": "a calculated one from the Alexandria database"}, "ground_state": {"method": "r²SCAN+U+rVV10", "program": "dft", "energy_above_hull_meV_per_atom": 48, "magnetic_order": "ferromagnetic"}, "notes_on_the_results": {"notes": ["By Löwdin's projections, Br1's p orbital along the axis of Vzz holds 1.75 electrons, and the two across it 1.95 each on average; Br2's p orbital along the axis of Vzz holds 1.71 electrons, and the two across it 1.95 each on average. These counts move charge from anions to cations, so they compare only between sites with like neighbours, and to about 0.03 electron. In our tests such counts followed large changes of a gradient, but not always those of about 10%.", "At K1, K2, Ag and Mn, a coarser mesh of k-points may change the gradient by up to a quarter, or by 0.04 × 10²¹ V/m² where it is small.", "The remaining notes are on the crystal's structure and ground state.", "The Mn ions lie on a symmetry axis and, by a rough count from the net moment, may have their d level partly filled, and no run started from a Jahn–Teller distortion that alternates from ion to ion. So r²SCAN+U+rVV10 could have missed a gap that needs such a distortion, or an order of the orbitals or charges.", "The electrons with a U may settle in several states, and this is the lowest that a search found in this cell.", "The ground state's Fermi level lies about 0.6 eV below a gap of about 1.8 eV, with 1 hole between them for every 15 atoms.", "The crystal comes out as a metal with its U, which suits insulators: a U favours moments, and an order of charges or orbitals that would open a gap can be missed."]}, "run_times": {"this_property": ["r²SCAN+U+rVV10 single point with electric field gradients, 2 runs (15 atoms, spin-polarised): 58 s (288 k-points) and 1.7 min (525 k-points) on 16 vCPUs (Intel Xeon).", "r²SCAN+U+rVV10 single point (15 atoms, 288 k-points, spin-polarised): 75 s on 16 vCPUs (Intel Xeon).", "Together these used 63 vCPU-minutes."]}}